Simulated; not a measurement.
{"property": "binding of a point defect to a dislocation", "host": "SiC", "host_structure": "4H", "dislocation": "threading edge (a-type) dislocation", "burgers_vector": "1/3⟨11-20⟩, 3.08 Å long", "line": "[0001]", "glide_plane": "{1-100}", "form": "a bonding from a further search", "defect": "Al in place of Si", "series": ["Substitutes for Si, and its vacancy, at the threading edge (a-type) dislocation in 4H-SiC, by defect", "Al in place of Si at the dislocations of 4H-SiC, by dislocation"], "definition": "The defect's energy in the perfect crystal less that at its best place found at the core, each over the same cell without it, so that a positive value means attraction. The defect is defined by the atoms added and removed, and may take any shape. The main value has the Fermi level at the middle of each method's own gap, and on each side the charge that HSE06 makes stable there, among those found. The cores' own bands keep their filling.", "cell": "A periodic cell of 480 atoms, 10.1 Å long along the line, has two straight dislocations of opposite sign. Each lies 14 Å from the nearest other, and the cell was strained to cancel its mean stress, except along the line. One dislocation takes the defect.", "method": "Plane-wave PAW DFT in our DFT code, at 0 K, with no vibrations or spin–orbit coupling. Every run has a cutoff of 330 eV (the middle of its fade, and below the program's default for many elements) and Gaussian smearing of 0.01 eV. r²SCAN relaxed the structures, at its own lattice. The values in HSE06 and a dielectric-dependent r²SCAN hybrid (15.1% exact exchange, which is 1/ε∞ in r²SCAN) are single points on those. Each supercell's energy follows our DFT code's search for lower electronic states, magnetic ones included. The reference is a perfect supercell of 480 atoms with the same length along the line. Forces are under 0.02 eV/Å, at the k-point (¼, ¼, ¼). Charged cells have Kumagai and Oba's correction, with r²SCAN's static permittivity (a mean of 10.0), and the two cells are aligned by the potential at the atoms farthest from the cores. A charge counts only where our own test finds its carriers bound to the defect, and not spread through the cell or along a core. A carrier that only a hybrid's own relaxation would trap is missed.", "search": "At the core the learned potential PET-MAD made 74 relaxations, from unlike sites and from random leaps. At each charge of the main search another learned potential relaxed 54 starts. DFT relaxed 17 structures: the lowest of those and some sites picked for their strain or bonding, and at other charges its own lowest and some with a bond opened. The perfect crystal was searched likewise, with 6 in DFT.", "known_errors": "This kind of calculation missed its small check against measurements. In Si, r²SCAN binds neutral O 44% and neutral B 90% more strongly than measured, and neutral Au 53% more weakly, though measurements average over sites. A weaker check of sites, mostly against images of nitride alloys, passed with 9 of 10: in eight cases in GaN, AlN and diamond (four from one experiment) r²SCAN puts the solute on the observed side of the core, as its size alone would, and in GaN it picks the dislocation that gathers more Al, but not the one that gathers more Mg. Binding energies in other hosts, and the charge levels, are unchecked. In 15 repeats, a cell with 1.8 times the atoms changed r²SCAN's binding by 0.025 eV (3%) on average, and by up to 0.08 eV (20%) for a charged dopant in GaAs. In 5, a longer line changed it by 0.016 eV (1%) on average. In 29 random cases, two searches from different seeds, one twice as wide and neither with exchanges of atoms, gave main values within 0.05 eV in 25. For a vacancy and an interstitial in SiC they differed by 0.6 and 0.7 eV (19 and 66%). In 6 cases the energy at some charge differed by over 0.1 eV, so the other charges and the levels are less sure. On 67 bindings in 14 semiconductors, r²SCAN in VASP differed by 0.024 eV (2%) on average, and at most by 0.18 eV (43%), for Cu in InP. That leaves out five in which VASP ended in another spin state, and those in which it gave no value. In 58 tests of r²SCAN, PBEsol and RPBE on small cells, these settings gave forces within 0.5% of those at 600 eV with the default cores.", "doubts": ["Some of these results are doubtful; see the notes after them."], "charge": {"at_the_core": -1, "in_the_perfect_crystal": -1}, "binding_energy_eV": {"dielectric-dependent r²SCAN hybrid": 1.24}, "charge_levels": {"about": "Transitions between the charges that count, in eV above the perfect crystal's valence edge, so with no shallow, hydrogen-like ones. HSE06 has only the charges that r²SCAN makes stable in or near its gap, at the core or in the crystal. The core's are given only within the window in which the clean core stays neutral, as judged by the clean array's bands and by opening or forming a bond to trap two carriers, with like trials of one. Here it's narrowed by a deeper trap, which separate runs found by relaxing a guest's charged form without the guest.", "r²SCAN": {"crystal's_gap": 2.61, "in_the_perfect_crystal": {"0/−1": 0.07}, "window": [0.69, 1.22], "at_the_core": {"0/−1": 1.0}, "binding_eV_with_the_Fermi_level_at_the_window's_ends": [1.58]}, "HSE06": {"crystal's_gap": 3.14, "in_the_perfect_crystal": {"0/−1": 0.11}, "window": [0.97, 1.71], "binding_eV_with_the_Fermi_level_at_the_window's_ends": [1.71]}}, "structures_in_r²SCAN": {"about": "Of the main states. Atoms are given in Å from the guest, with z along the line, and at the core y normal to {1-100}. The crystal's nearest neighbours are 1.89 Å apart. A Löwdin charge depends on its basis, and suits only a comparison of the two places.", "clean_core": {"period_ang": 10.08, "in_10.08_ang_of_line": {"rings_of_3_4_5_or_7_atoms": {"4": 1, "5": 2, "7": 2}, "atoms_without_their_four_usual_neighbours": {"C bonded to 1 C and 3 Si": 2, "C bonded to 3 Si": 3, "Si bonded to 3 C": 3, "Si bonded to 3 C and 1 Si": 2}}, "shortest_and_longest_bonds_ang": {"Si–C": [1.74, 2.07], "Si–Si": [2.21, 2.21], "C–C": [1.63, 1.63]}, "least_and_greatest_bond_angle_deg": [81, 135]}, "at_the_core": {"ang_from_the_core's_middle": 0.9, "side": "away from the extra half-plane (stretched)", "clean_site's_Voronoi_volume_percent_over_the_crystal's": 36.3, "clean_site's_neighbours": {"C": 3}, "electron's_potential_energy_at_the_clean_site_over_the_far_atoms'_eV": -0.25, "nearest_atoms": "4 C at 1.97–2.44 Å", "ang_off_its_site": 0.62, "host_atoms_that_moved_over_0.3_bonds": 1, "Lowdin_charge_e": 0.71, "moment_added_to_the_cell_muB": 0.0, "charge_correction_eV": 0.07, "atoms": ["Al 0.00 0.00 0.00", "C 0.01 -0.04 1.97", "C -0.03 -1.95 -0.70", "C 2.05 0.80 -0.68", "C -2.19 0.82 -0.68", "Si -0.13 2.94 0.00", "Si -0.02 -1.87 2.48", "Si -0.03 -1.90 -2.57", "Si 1.99 0.75 2.43", "Si 1.57 -2.85 -0.07", "Si -1.61 -2.86 -0.07", "Si 1.99 0.76 -2.54", "C -0.12 2.84 1.73", "Si -2.16 0.78 2.43", "Si -2.12 0.76 -2.53"]}, "in_the_perfect_crystal": {"nearest_atoms": "4 C at 1.98 Å", "ang_off_its_site": 0.01, "host_atoms_that_moved_over_0.3_bonds": 0, "Lowdin_charge_e": 0.83, "moment_added_to_the_cell_muB": 0.0, "charge_correction_eV": 0.08, "atoms": ["Al 0.00 0.00 0.00", "C -1.61 -0.93 -0.66", "C 1.61 -0.93 -0.66", "C 0.00 1.86 -0.66", "C 0.00 0.00 1.98", "Si 3.08 -0.01 -0.01", "Si -3.08 -0.01 -0.01", "Si 1.53 2.67 -0.01", "Si -1.55 -2.66 -0.01", "Si -1.53 2.67 -0.01", "Si 1.55 -2.66 -0.01", "Si 0.00 1.76 2.53", "Si 1.53 -0.88 2.53", "Si -1.53 -0.88 2.53", "Si 1.55 -0.89 -2.51", "Si -1.55 -0.89 -2.51", "Si 0.00 1.79 -2.51"]}}, "notes_on_the_results": {"doubts": ["In r²SCAN the clean cell would itself take up charge at that Fermi level, so the neutral line isn't the true reference there.", "The cell's two cores are bonded differently, and the defect's has more dangling bonds than the other, so a better rebuilt core would probably bind less."]}, "run_times": ["r²SCAN relaxation of the host alone in the dipole's cell, with a search for lower electronic states, in our DFT code (480 atoms): 604 s on 16 vCPUs (AMD EPYC).", "a search of a defect's sites and shapes, with the learned potential PET-MAD, 2 runs (480 atoms): 263 to 412 s each on 16 vCPUs (AMD EPYC).", "r²SCAN relaxation of the defect in the dipole's cell, with a search for lower electronic states, in our DFT code, 15 runs (480 atoms): 380 to 2,342 s each on 16 vCPUs (AMD EPYC, Intel Xeon).", "relaxations with a learned potential, and not DFT, 7 runs (480 atoms): 5 to 11 s each on one shared H100.", "r²SCAN relaxation of the defect in the dipole's cell, with a search for lower electronic states, in our DFT code, 2 runs (480 atoms): 45 to 62 s each on one H100.", "r²SCAN relaxation of the host after the guest has left, in the dipole's cell, with a search for lower electronic states, in our DFT code, 2 runs (480 atoms): 629 to 831 s each on 16 vCPUs (AMD EPYC, Intel Xeon).", "HSE06 single point of the defect in the dipole's cell, with a search for lower electronic states, in our DFT code, 2 runs (480 atoms): 24 to 34 s each on one H100.", "HSE06 single point of the host alone in the dipole's cell, with a search for lower electronic states, in our DFT code (480 atoms): 24 s on one H200.", "HSE06 single point of the defect in the dipole's cell, with a search for lower electronic states, in our DFT code (480 atoms): 25 s on one H200.", "r²SCAN relaxation of carriers that the clean core traps, in the dipole's cell, with a search for lower electronic states, in our DFT code, 13 runs (480 atoms): 650 to 3,974 s each on 16 vCPUs (AMD EPYC, Intel Xeon).", "HSE06 single point of carriers that the clean core traps, in the dipole's cell, with a search for lower electronic states, in our DFT code, 2 runs (480 atoms): 26 to 27 s each on one H200.", "HSE06 single point of carriers that the clean core traps, in the dipole's cell, with a search for lower electronic states, in our DFT code, 4 runs (480 atoms): 965 to 1,802 s each on 16 vCPUs (AMD EPYC, AMD EPYC 9755, Intel Xeon).", "dielectric-dependent r²SCAN hybrid single point of the defect in the dipole's cell, with a search for lower electronic states, in our DFT code (480 atoms): 33 s on one H100.", "dielectric-dependent r²SCAN hybrid single point of the host alone in the dipole's cell, with a search for lower electronic states, in our DFT code (480 atoms): 31 s on one H200.", "r²SCAN relaxation of the host alone in the perfect supercell, with a search for lower electronic states, in our DFT code (480 atoms): 204 s on 16 vCPUs (AMD EPYC).", "r²SCAN relaxation of the defect in the perfect supercell, with a search for lower electronic states, in our DFT code, 6 runs (480 atoms): 223 to 504 s each on 16 vCPUs (AMD EPYC).", "HSE06 single point of the defect in the perfect supercell, with a search for lower electronic states, in our DFT code, 2 runs (480 atoms): 27 s each on one H100.", "HSE06 single point of the host alone in the perfect supercell, with a search for lower electronic states, in our DFT code (480 atoms): 27 s on one H100.", "dielectric-dependent r²SCAN hybrid single point of the defect in the perfect supercell, with a search for lower electronic states, in our DFT code (480 atoms): 33 s on one H100.", "dielectric-dependent r²SCAN hybrid single point of the host alone in the perfect supercell, with a search for lower electronic states, in our DFT code (480 atoms): 33 s on one H100."]}